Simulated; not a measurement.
{"formula": "CsI", "space_group": "Pm-3m", "property": "relaxed structure and ground state", "method": {"name": "optB86b-vdW", "program": "VASP 6.6.1", "in_general": "The crystal is relaxed with density functional theory in VASP, a plane-wave PAW code, using optB86b-vdW, a nonlocal van der Waals functional, with spin. DFT starts from a learned potential's guess (PET-MAD or PET-OMat) where that lies near the starting structure, and from the starting structure too where the guess goes far. A few collinear magnetic orders are tried wherever a moment survives, and the relaxation keeps the starting symmetry unless such an order lowers it. All this is at 0 K, for perfectly ordered crystals, without zero-point energy, spin–orbit coupling or a Hubbard U. VASP gives the energies, forces and stresses, and our own optimiser moves the atoms and the cell, with the stress corrected for the finite cutoff.", "caveats": ["Spin–orbit coupling, which is left out, may narrow this gap. In our tests on 207 iodides, pooled over methods from PBE and r²SCAN to hybrids and G₀W₀, it took 0.2 eV off the gap in the median, and up to 0.5."]}, "values": {"volume_Å3_per_atom": 46.39, "density_g_per_cm3": 4.65, "formation_energy_eV_per_atom": -1.639, "band_gap_eV": 3.94, "least_direct_gap_eV": 4.02, "magnetic_order": "none"}, "structure": {"cell": {"a": 4.527}, "sites": [["Cs", "1a", 0, 0, 0], ["I", "1b", 0.5, 0.5, 0.5]], "relaxed_in": "optB86b-vdW", "starting_structure": "a measured one from the Crystallography Open Database", "before_relaxation": {"space_group": "Pm-3m", "cell": {"a": 4.567}, "sites": [["Cs", "1a", 0, 0, 0], ["I", "1b", 0.5, 0.5, 0.5]]}}, "measured": ["Measured at an unlisted temperature: a = 4.567 Å (Wyckoff, Crystal Structures, volume 1, 1963; COD 9008790). The relaxed volume is 2.6% smaller."], "notes_on_the_results": {"notes": ["Relaxed CsI: space group Pm-3m, 2 atoms in the primitive cell, 46.39 Å³ per atom, 4.65 g/cm³", "Neighbours: Cs has 8 I at 3.92 Å [CsI₈ cube]. I has 8 Cs at 3.92 Å.", "Formation energy: −1.639 eV per atom, from bcc Cs (space group Im-3m) and solid I₂ (space group Cmce).", "Magnetism: no moments survive from a start with parallel spins.", "Band gap (optB86b-vdW): 3.94 eV, indirect, from M to Γ. The least direct gap is 4.02 eV, at Γ. Spin–orbit coupling, which is left out, may narrow this gap. In our tests on 207 iodides, pooled over methods from PBE and r²SCAN to hybrids and G₀W₀, it took 0.2 eV off the gap in the median, and up to 0.5."]}, "run_times": {"this_calculation": ["VASP, optB86b-vdW single point (2 atoms, 54 k-points, spin-polarised, light settings): 11 s on 16 vCPUs (Intel Xeon).", "The learned potential PET-OMat, finite-difference Hessian to precondition DFT's relaxation, 2 runs (2 atoms): 8 to 9 s each on 4 vCPUs (AMD EPYC).", "VASP, optB86b-vdW relaxation, 2 runs (2 atoms): 42 s (256 k-points, 3 steps) and 49 s (54 k-points, 4 steps) on 16 vCPUs (AMD EPYC).", "VASP, optB86b-vdW single point with band energies (2 atoms, 5×5×5 k-mesh, bands at 71 k-points): 22 s on 16 vCPUs (AMD EPYC).", "Together these used 34 vCPU-minutes."]}}